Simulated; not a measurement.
{"formula": "La4Pt", "space_group": "I4/m", "property": "orbital make-up of the electronic states", "method": {"name": "r²SCAN, with Löwdin's projections of the states", "program": "our DFT code", "known_error": "In our tests on 61 crystals, our DFT code and VASP agreed within 0.05 eV on a centre and 1 point on a share nine times in ten, but another choice of orbitals often changes a share by 10 to 60% of itself, and typically moves a centre by 0.1 eV, or by 0.3 for an early metal's d and 0.7 for a metal's p."}, "notes": ["Our DFT code projects the states on free atoms' orbitals, made orthogonal by Löwdin's method, and our own script averages over energy, so counts and shares are approximate.", "A shell's centre is the mean energy of the middle 80% of its filled states, over all its element's atoms, and its marks are the means around their 10% and 90% points. Its count includes its share of the bonds, so a formally empty shell has one too.", "Energies are from the Fermi level, and states are counted down to −12 eV, or −17 for La 5d. A shell may have gaps between its marks, so its centre is a mean and needn't be a level. Weight in a distant band can pull a mark far out, and the centre too.", "Densities of states are of both spins, and are converged to about 5%, except beside narrow peaks and in dips. Those at the Fermi level are averaged over about 0.1 eV, so beside a steep edge they take in its tail.", "The rest of the states lies in shells that aren't named, such as most elements' outer s, or in no orbital, as between the atoms. Most metals' empty p shells aren't projected on, so their neighbours' counts and shares take in part of that weight.", "The d shell of La is wide enough to take in part of the neighbours' states, so its weight in the filled states and at the Fermi level can be too high.", "The f shell of La is empty in the free atom, so its count is mixed in from other states, and its weight in the filled states and at the Fermi level depends much on the projection.", "These states are calculated without spin–orbit coupling, which would split Pt 5d."], "caution": "The crystal's structure or ground state is in some doubt; see the notes after the results.", "structure": {"cell": {"a": 9.36, "c": 3.804}, "sites": [["La", "8h", 0.245, 0.4272, 0], ["Pt", "2a", 0, 0, 0]], "relaxed_in": "r²SCAN", "starting_structure": "a calculated one from the Alexandria database"}, "values": {"filled_shells": {"La 5d": {"electrons_per_atom": 2.2, "centre_eV": -1.37, "lower_mark_eV": -3.7, "upper_mark_eV": -0.3}, "La 4f": {"electrons_per_atom": 0.1, "centre_eV": -1.34, "lower_mark_eV": -3.7, "upper_mark_eV": -0.2}, "Pt 5d": {"electrons_per_atom": 8.9, "centre_eV": -3.5, "lower_mark_eV": -3.8, "upper_mark_eV": -2.8}}, "states_at_the_fermi_level_per_eV_per_atom": 0.77, "mean_states_per_eV_per_atom_in_ranges_from_the_fermi_level": {"−1.5 to 0 eV": 1.09, "−0.3 to 0 eV": 0.85, "0 to 0.3 eV": 1.15, "0 to 1.5 eV": 1.71}, "shares_at_the_fermi_level_percent": {"La 5d": 74, "La 4f": 8, "Pt 5d": 6, "the rest": 12}, "states_at_the_fermi_level_per_eV_per_atom_of_its_element": {"La 5d": 0.71, "La 4f": 0.08, "Pt 5d": 0.24}}, "ground_state": {"method": "r²SCAN", "program": "our DFT code", "energy_above_hull_meV_per_atom": 77, "magnetic_order": "antiferromagnetic"}, "notes_on_the_results": {"notes": ["Within 1.5 eV of the Fermi level the density of states, per eV and atom and averaged over about 0.1 eV, is highest (2.88) at the upper end of that range. Within 1.5 eV of the Fermi level it is lowest (0.72) at −0.05 eV.", "The remaining notes are on the crystal's structure and ground state.", "DFT often gives a metal weak moments that the real one lacks, so this one's may not be real."]}, "run_times": {"this_property": ["Our DFT code, r²SCAN single point with density of states, 2 runs (5 atoms, 10×10×10 k-mesh, 19×19×19 k-mesh for the density of states, spin-polarised): 4.0 to 5.8 min each on 16 vCPUs (AMD EPYC)."]}}